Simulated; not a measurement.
{"formula": "WSb2O6", "space_group": "P-1", "property": "point defect", "of": {"defect": "interstitial H"}, "method": {"name": "r²SCAN supercell at one k-point, searched from several starting structures in PBEsol, corrected for its size, and set against HSE06's band edges", "program": "VASP 6.6.1, with our DFT code for the band edges and the permittivity, and pydefect 0.10.1 for the correction", "known_error": "Hydrogen's levels were 0.07 eV from measured ones on average in eight semiconductors; formation energies were 0.5 eV off for Schottky and Frenkel pairs, nearly all in halides, and a like calculation of neutral oxygen vacancies was 0.8 eV off."}, "notes": ["Charges from +1 to −1 were calculated, in a supercell of 72 atoms whose images lie 10.0 Å apart. There, at one mean-value k-point, away from Γ, VASP relaxed 13 defect structures with PBEsol, and then, with r²SCAN, the best at each charge that the defect held. A relaxation stops, often at its first step in the second functional, once it is predicted to gain under 4 meV more in the first or 8 meV in the second, and that gain is counted. One that runs out of steps may have up to 50 meV left. The size correction (after Kumagai and Oba) uses a static permittivity of 19 to 76 by axis.", "Only its likeliest places were calculated, so a lower one may have been missed. Only the nearest neighbours are listed, so longer bonds may be left out. In such a compound of W, HSE06's gap may be too wide as well as too narrow, and the levels' depths err with it. The edges' error also passes into the formation energies of charged states, and of those with a shallow or localised carrier.", "The remaining notes are on the crystal's structure and ground state.", "The gap in r²SCAN is typically 20 to 30% too narrow, by our tests."], "caution": "Some of these results are doubtful; see the notes after them.", "values": {"host_band_gap_eV": 2.44, "stable_charges": [1, 0], "transition_levels": [{"charges": "+1/0", "above_valence_band_eV": 2.43, "below_conduction_band_eV": 0.01, "kind": "shallow donor"}], "formation_energy_with_fermi_level_at_valence_band_top_eV": {"+1": -1.32, "0": 1.11}, "formation_energy_with_fermi_level_in_mid_gap_eV": -0.1, "growth_for_these_energies": {"favours_the_defect": "most", "chemical_potentials_from_elements_at_0_K_eV": {"H": -0.71}, "in_equilibrium_with": ["H₂ gas at 1000 K and 1 bar"]}}, "structure": {"cell": {"a": 7.471, "b": 7.501, "c": 10.252, "alpha": 70.81, "beta": 71.17, "gamma": 83.31}, "sites": [["W", "2i", 0.2277, 0.2714, 0.0107], ["W", "2i", 0.2681, 0.7734, -0.0002], ["Sb", "2i", 0.0683, 0.1255, 0.671], ["Sb", "2i", 0.1279, 0.5683, 0.6682], ["Sb", "2i", 0.3787, 0.9235, 0.3335], ["Sb", "2i", 0.425, 0.374, 0.3319], ["O", "2i", 0.0246, 0.7439, 0.9432], ["O", "2i", 0.0895, 0.7337, 0.1866], ["O", "2i", 0.1241, 0.8023, 0.434], ["O", "2i", 0.1942, 0.3774, 0.5635], ["O", "2i", 0.2424, 0.0895, 0.1852], ["O", "2i", 0.2504, 0.4747, 0.0599], ["O", "2i", 0.2453, 0.0253, 0.9435], ["O", "2i", 0.2659, 0.4031, 0.813], ["O", "2i", 0.3079, 0.1173, 0.4354], ["O", "2i", 0.3833, 0.69, 0.5626], ["O", "2i", 0.4011, 0.7576, 0.8147], ["O", "2i", 0.4749, 0.7541, 0.0577]], "relaxed_in": "r²SCAN", "starting_structure": "a calculated one from the Materials Cloud three-dimensional crystals database, as copied in the data set Massive Atomic Diversity"}, "ground_state": {"method": "r²SCAN", "program": "our DFT code", "energy_above_hull_meV_per_atom": 0, "magnetic_order": "none"}, "notes_on_the_results": {"notes": ["Aligned by the mean electrostatic potential, HSE06's valence-band top lies 0.42 eV below r²SCAN's, and its conduction-band bottom 0.30 eV above r²SCAN's, whose gap is 1.72 eV with the supercell's settings. These values leave out spin–orbit coupling, which narrows the ground state's gap by 0.02 eV. Unless it is said below, a deep level stays put while those edges move, so its depth changes by that edge's shift.", "The level (+1/0) is shallow: no deeper state of its electron was found by a search that began in PBEsol, and a hydrogen-like model with a calculated band mass of 0.77 free-electron masses binds it by roughly 0.011 eV.", "At a charge of +1, it has 1 O at 0.98 Å.", "With the Fermi level at the valence-band top, the formation energy is 4.54 eV at a charge of −1. By these runs that charge is never stable, and in a larger cell the defect may not keep it.", "H₂ is taken as no richer than at 1000 K and 1 bar, and all else is at 0 K. Steam and hydrogen's other gaseous compounds are counted only as solids at 0 K, so in a crystal that hydrogen reduces easily the true formation energy is higher. With the Fermi level less than 1.32 eV above the valence-band top its energy is below zero, so it would form until it had pushed the Fermi level back."]}, "run_times": {"this_property": ["Our DFT code, r²SCAN single point (36 atoms, 18 k-points): 23 s on 4 vCPUs (Intel Xeon 6975P-C).", "Our DFT code, HSE06 single point (36 atoms, 18 k-points): 93 s on 32 vCPUs (AMD EPYC).", "Our DFT code, r²SCAN single point with band energies (36 atoms, 45 k-points, bands at 4 k-points): 56 s on 4 vCPUs (Intel Xeon 6975P-C).", "Our DFT code, r²SCAN DFPT Γ-point phonons, permittivity and Born charges with their ground state (36 atoms, 40 k-points, further k-points of its own for the field's response): 6.6 min on 16 vCPUs (AMD EPYC).", "Our DFT code, r²SCAN DFPT Γ-point phonons with their ground state (36 atoms, 140 k-points): 23 min on 16 vCPUs (AMD EPYC).", "pydefect, finite-size charge corrections, 14 runs: 2 to 3 s each on 4 vCPUs, summing to 36 s.", "Its runs, timed or not, include those on the perfect crystal, and any on an element, but not those behind its hull of competing phases."]}}